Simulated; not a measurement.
{"formula": "La2Pd4Ge3P", "space_group": "P-4m2", "property": "orbital make-up of the electronic states", "method": {"name": "r²SCAN, with Löwdin's projections of the states", "program": "our DFT code", "known_error": "In our tests on 61 crystals, our DFT code and VASP agreed within 0.05 eV on a centre and 1 point on a share nine times in ten, but another choice of orbitals often changes a share by 10 to 60% of itself, and typically moves a centre by 0.1 eV, or by 0.3 for an early metal's d and 0.7 for a metal's p."}, "notes": ["Our DFT code projects the states on free atoms' orbitals, made orthogonal by Löwdin's method, and our own script averages over energy, so counts and shares are approximate.", "A shell's centre is the mean energy of the middle 80% of its filled states, over all its element's atoms, and its marks are the means around their 10% and 90% points. Its count includes its share of the bonds, so a formally empty shell has one too.", "Energies are from the Fermi level, and states are counted down to −12 eV, or −17 for La 5d, Ge 4s, Ge 4p and P 3p. A shell may have gaps between its marks, so its centre is a mean and needn't be a level. Weight in a distant band can pull a mark far out, and the centre too.", "Densities of states are of both spins, and are converged to about 5%, except beside narrow peaks and in dips. Those at the Fermi level are averaged over about 0.1 eV, so beside a steep edge they take in its tail.", "The rest of the states lies in shells that aren't named, such as most elements' outer s, or in no orbital, as between the atoms. Most metals' empty p shells aren't projected on, so their neighbours' counts and shares take in part of that weight.", "The d shell of La is wide enough to take in part of the neighbours' states, so its weight in the filled states and at the Fermi level can be too high.", "The f shell of La is empty in the free atom, so its count is mixed in from other states, and its weight in the filled states and at the Fermi level depends much on the projection."], "structure": {"cell": {"a": 4.412, "c": 9.864}, "sites": [["La", "2g", 0, 0.5, 0.2584], ["Pd", "1a", 0, 0, 0], ["Pd", "1b", 0.5, 0.5, 0], ["Pd", "2g", 0, 0.5, 0.6151], ["Ge", "1c", 0.5, 0.5, 0.5], ["Ge", "2g", 0, 0.5, 0.8708], ["P", "1d", 0, 0, 0.5]], "relaxed_in": "r²SCAN", "starting_structure": "a calculated one from the Alexandria database"}, "values": {"filled_shells": {"La 5d": {"electrons_per_atom": 2.1, "centre_eV": -2.64, "lower_mark_eV": null, "upper_mark_eV": -0.3}, "La 4f": {"electrons_per_atom": 0.2, "centre_eV": -2.01, "lower_mark_eV": -5.6, "upper_mark_eV": -0.2}, "Pd 4d": {"electrons_per_atom": 9.2, "centre_eV": -3.68, "lower_mark_eV": -5.3, "upper_mark_eV": -2.0}, "Ge 4s": {"electrons_per_atom": 1.4, "centre_eV": -8.81, "lower_mark_eV": -9.8, "upper_mark_eV": -2.8}, "Ge 4p": {"electrons_per_atom": 2.8, "centre_eV": -3.06, "lower_mark_eV": -5.4, "upper_mark_eV": -0.5}, "P 3p": {"electrons_per_atom": 3.5, "centre_eV": -3.96, "lower_mark_eV": -6.3, "upper_mark_eV": -1.1}}, "states_at_the_fermi_level_per_eV_per_atom": 0.6, "mean_states_per_eV_per_atom_in_ranges_from_the_fermi_level": {"−1.5 to 0 eV": 0.51, "−0.3 to 0 eV": 0.54, "0 to 0.3 eV": 0.51, "0 to 1.5 eV": 0.4}, "shares_at_the_fermi_level_percent": {"Ge 4p": 28, "La 5d": 27, "Pd 4d": 23, "P 3p": 6, "Ge 4s": 4, "La 4f": 4, "the rest": 8}, "states_at_the_fermi_level_per_eV_per_atom_of_its_element": {"La 5d": 0.8, "La 4f": 0.11, "Pd 4d": 0.35, "Ge 4s": 0.078, "Ge 4p": 0.57, "P 3p": 0.37}}, "ground_state": {"method": "r²SCAN", "program": "our DFT code", "energy_above_hull_meV_per_atom": 53, "magnetic_order": "none"}, "notes_on_the_results": {"notes": ["Part of La 5d lies far down, among the s bands, which pull its lower mark down to −8.0 eV, so that isn't given as a value.", "Within 1.5 eV of the Fermi level the density of states, per eV and atom and averaged over about 0.1 eV, is highest (0.68) at −0.70 eV. Within 1.5 eV of the Fermi level it is lowest (0.30) at +0.65 eV."]}, "run_times": {"this_property": ["Our DFT code, r²SCAN single point with density of states (10 atoms, 256 k-points, 1,575-point k-mesh for the density of states): 32 s on 16 vCPUs (AMD EPYC)."]}}